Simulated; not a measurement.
{"series": "Ions by the loss of F from ZrFX2, in the gas", "what_changes": "the ligand X", "about": "These values are gathered from the members' own records, and the series may have further members that aren't given here. A pair of members is compared in the methods that have both. The methods disagree on it if two put it in opposite orders, each by more than any stated margin, and it's otherwise too close to tell if one is within that margin. Signs are counted likewise. A percentage is null where the mean size is within the margin. Agreement between methods doesn't show that they're right.", "quantities": [{"quantity": "the threshold at 0 K of dissociative attachment, with the electron on what is lost, in eV", "methods_and_checks": ["A threshold is the least energy that an electron has to bring for the parts at rest, with no barrier or resonance calculated, and a negative one means that the step gives out energy. Single points in PySCF, in a triple-zeta basis with diffuse functions (quadruple zeta for CCSD(T)), on ωB97X-D3(BJ) structures, with a shared spin–orbit shift and, unless the value is vertical, zero-point energy. A member may never have been made. Each ion has the lowest form that any start reached. Other isomers weren't searched for, and may lie lower. Thresholds of attachment aren't checked against measurements."], "members": [{"member": "e⁻ + ZrH2F → ZrH2 + F⁻ (X = H)", "ωB97M-V": 3.6, "PBE0-D3(BJ)": 3.52, "r²SCAN-D4": 3.57, "B2GP-PLYP-D3(BJ)": 3.59, "CCSD(T)": 3.66}, {"member": "e⁻ + ZrFCl2 → ZrCl2 + F⁻ (X = Cl)", "ωB97M-V": 3.5, "PBE0-D3(BJ)": 3.46, "r²SCAN-D4": 3.54, "B2GP-PLYP-D3(BJ)": 3.46, "CCSD(T)": 3.53}, {"member": "e⁻ + ZrF(NMe2)2 → Zr(NMe2)2 + F⁻ (X = NMe2, dimethylamido)", "note": "The methods disagree on the spin of Zr(NMe2)2: the triplet is lower in r²SCAN-D4, by up to 0.03 eV. The relaxed Zr(NMe2)2 is taken as the singlet in every method. In ωB97M-V, Zr(NMe2)2 is a mixture of spins (⟨S²⟩ is 0.52, against 0.00 for a pure singlet), and no energy is corrected for that.", "ωB97M-V": 3.58, "PBE0-D3(BJ)": 3.61, "r²SCAN-D4": 3.66, "B2GP-PLYP-D3(BJ)": 3.63}, {"member": "e⁻ + ZrF(OH)2 → Zr(OH)2 + F⁻ (X = OH, hydroxo)", "note": "The methods disagree on the spin of Zr(OH)2: the singlet is lower in ωB97M-V, by up to 0.05 eV. The relaxed Zr(OH)2 is taken as the triplet in every method.", "ωB97M-V": 3.67, "PBE0-D3(BJ)": 3.59, "r²SCAN-D4": 3.65, "B2GP-PLYP-D3(BJ)": 3.62, "CCSD(T)": 3.67}], "agreement": {"margin": 0.05, "all methods": {"on_each_member's_sign": {"agree": 4, "disagree": 0}, "on_each_pair's_order": {"agree": 2, "disagree": 0, "too_close_to_tell": 4}}, "PBE0-D3(BJ) against ωB97M-V": {"on_each_member's_sign": {"agree": 4, "disagree": 0}, "on_each_pair's_order": {"agree": 4, "disagree": 0, "too_close_to_tell": 2}, "mean_difference": -0.0425, "mean_absolute_difference_as_percent_of_the_mean_size": 1.6, "mean_absolute_difference_in_changes_between_members_as_percent_of_their_mean_size": 69.8}, "r²SCAN-D4 against ωB97M-V": {"on_each_member's_sign": {"agree": 4, "disagree": 0}, "on_each_pair's_order": {"agree": 3, "disagree": 0, "too_close_to_tell": 3}, "mean_difference": 0.0175, "mean_absolute_difference_as_percent_of_the_mean_size": 1.2, "mean_absolute_difference_in_changes_between_members_as_percent_of_their_mean_size": 73.6}, "B2GP-PLYP-D3(BJ) against ωB97M-V": {"on_each_member's_sign": {"agree": 4, "disagree": 0}, "on_each_pair's_order": {"agree": 3, "disagree": 0, "too_close_to_tell": 3}, "mean_difference": -0.0125, "mean_absolute_difference_as_percent_of_the_mean_size": 1.0, "mean_absolute_difference_in_changes_between_members_as_percent_of_their_mean_size": 62.3}, "CCSD(T) against ωB97M-V": {"on_each_member's_sign": {"agree": 3, "disagree": 0}, "on_each_pair's_order": {"agree": 2, "disagree": 0, "too_close_to_tell": 1}, "mean_difference": 0.03, "mean_absolute_difference_as_percent_of_the_mean_size": 0.8, "mean_absolute_difference_in_changes_between_members_as_percent_of_their_mean_size": 35.3}}}, {"quantity": "the threshold at 0 K of dissociative ionisation, in eV", "methods_and_checks": ["A threshold is the least energy that an electron has to bring for the parts at rest, with no barrier or resonance calculated, and a negative one means that the step gives out energy. Single points in PySCF, in a triple-zeta basis with diffuse functions (quadruple zeta for CCSD(T)), on ωB97X-D3(BJ) structures, with a shared spin–orbit shift and, unless the value is vertical, zero-point energy. A member may never have been made. Each ion has the lowest form that any start reached. Other isomers weren't searched for, and may lie lower. The check that follows covers only the members that are marked as within it. On 16 measured thresholds of dissociative ionisation (of halomethanes, three hydrides and three carbonyls), ωB97M-V is off by a mean of 0.25 eV (2.1%), which passes the limit of 3% that was set beforehand, as do its trends."], "members": [{"member": "e⁻ + ZrH2F → ZrH2⁺ + F + 2 e⁻ (X = H)", "ωB97M-V": 13.8, "PBE0-D3(BJ)": 13.77, "r²SCAN-D4": 14.01, "B2GP-PLYP-D3(BJ)": 13.9, "CCSD(T)": 13.97}, {"member": "e⁻ + ZrFCl2 → ZrCl2⁺ + F + 2 e⁻ (X = Cl)", "ωB97M-V": 14.03, "PBE0-D3(BJ)": 13.9, "r²SCAN-D4": 14.03, "B2GP-PLYP-D3(BJ)": 14.05, "CCSD(T)": 14.13}, {"member": "e⁻ + ZrF(NMe2)2 → Zr(NMe2)2⁺ + F + 2 e⁻ (X = NMe2, dimethylamido)", "ωB97M-V": 12.4, "PBE0-D3(BJ)": 12.24, "r²SCAN-D4": 12.38, "B2GP-PLYP-D3(BJ)": 12.31}, {"member": "e⁻ + ZrF(OH)2 → Zr(OH)2⁺ + F + 2 e⁻ (X = OH, hydroxo)", "ωB97M-V": 13.05, "PBE0-D3(BJ)": 12.93, "r²SCAN-D4": 13.05, "B2GP-PLYP-D3(BJ)": 13.09, "CCSD(T)": 13.16}], "agreement": {"margin": 0.05, "all methods": {"on_each_member's_sign": {"agree": 4, "disagree": 0}, "on_each_pair's_order": {"agree": 5, "disagree": 0, "too_close_to_tell": 1}}, "PBE0-D3(BJ) against ωB97M-V": {"on_each_member's_sign": {"agree": 4, "disagree": 0}, "on_each_pair's_order": {"agree": 6, "disagree": 0}, "mean_difference": -0.11, "mean_absolute_difference_as_percent_of_the_mean_size": 0.8, "mean_absolute_difference_in_changes_between_members_as_percent_of_their_mean_size": 7.1}, "r²SCAN-D4 against ωB97M-V": {"on_each_member's_sign": {"agree": 4, "disagree": 0}, "on_each_pair's_order": {"agree": 5, "disagree": 0, "too_close_to_tell": 1}, "mean_difference": 0.0475, "mean_absolute_difference_as_percent_of_the_mean_size": 0.4, "mean_absolute_difference_in_changes_between_members_as_percent_of_their_mean_size": 12.2}, "B2GP-PLYP-D3(BJ) against ωB97M-V": {"on_each_member's_sign": {"agree": 4, "disagree": 0}, "on_each_pair's_order": {"agree": 6, "disagree": 0}, "mean_difference": 0.0175, "mean_absolute_difference_as_percent_of_the_mean_size": 0.5, "mean_absolute_difference_in_changes_between_members_as_percent_of_their_mean_size": 10.5}, "CCSD(T) against ωB97M-V": {"on_each_member's_sign": {"agree": 3, "disagree": 0}, "on_each_pair's_order": {"agree": 3, "disagree": 0}, "mean_difference": 0.127, "mean_absolute_difference_as_percent_of_the_mean_size": 0.9, "mean_absolute_difference_in_changes_between_members_as_percent_of_their_mean_size": 7.1}}}, {"quantity": "the threshold at 0 K of dissociative attachment, with the electron on what remains, in eV", "methods_and_checks": ["A threshold is the least energy that an electron has to bring for the parts at rest, with no barrier or resonance calculated, and a negative one means that the step gives out energy. Single points in PySCF, in a triple-zeta basis with diffuse functions (quadruple zeta for CCSD(T)), on ωB97X-D3(BJ) structures, with a shared spin–orbit shift and, unless the value is vertical, zero-point energy. A member may never have been made. Each ion has the lowest form that any start reached. Other isomers weren't searched for, and may lie lower. Thresholds of attachment aren't checked against measurements."], "members": [{"member": "e⁻ + ZrH2F → ZrH2⁻ + F (X = H)", "note": "In the reference determinant of B2GP-PLYP-D3(BJ), ZrH2⁻ is a mixture of spins (⟨S²⟩ is 1.32, against 0.75 for a pure doublet), which makes B2GP-PLYP-D3(BJ) less sure.", "ωB97M-V": 6.23, "PBE0-D3(BJ)": 6.13, "r²SCAN-D4": 6.23, "B2GP-PLYP-D3(BJ)": 6.36, "CCSD(T)": 6.15}, {"member": "e⁻ + ZrFCl2 → ZrCl2⁻ + F (X = Cl)", "ωB97M-V": 5.28, "PBE0-D3(BJ)": 5.41, "r²SCAN-D4": 5.5, "B2GP-PLYP-D3(BJ)": 5.35, "CCSD(T)": 5.29}, {"member": "e⁻ + ZrF(NMe2)2 → Zr(NMe2)2⁻ + F (X = NMe2, dimethylamido)", "note": "In the reference determinant of B2GP-PLYP-D3(BJ), Zr(NMe2)2⁻ is a mixture of spins (⟨S²⟩ is 0.98, against 0.75 for a pure doublet), which makes B2GP-PLYP-D3(BJ) less sure.", "ωB97M-V": 6.56, "PBE0-D3(BJ)": 6.51, "r²SCAN-D4": 6.64, "B2GP-PLYP-D3(BJ)": 6.66}, {"member": "e⁻ + ZrF(OH)2 → Zr(OH)2⁻ + F (X = OH, hydroxo)", "ωB97M-V": 6.35, "PBE0-D3(BJ)": 6.37, "r²SCAN-D4": 6.53, "B2GP-PLYP-D3(BJ)": 6.39, "CCSD(T)": 6.28}], "agreement": {"margin": 0.05, "all methods": {"on_each_member's_sign": {"agree": 4, "disagree": 0}, "on_each_pair's_order": {"agree": 5, "disagree": 0, "too_close_to_tell": 1}}, "PBE0-D3(BJ) against ωB97M-V": {"on_each_member's_sign": {"agree": 4, "disagree": 0}, "on_each_pair's_order": {"agree": 6, "disagree": 0}, "mean_difference": 0.0, "mean_absolute_difference_as_percent_of_the_mean_size": 1.2, "mean_absolute_difference_in_changes_between_members_as_percent_of_their_mean_size": 19.2}, "r²SCAN-D4 against ωB97M-V": {"on_each_member's_sign": {"agree": 4, "disagree": 0}, "on_each_pair's_order": {"agree": 6, "disagree": 0}, "mean_difference": 0.12, "mean_absolute_difference_as_percent_of_the_mean_size": 2.0, "mean_absolute_difference_in_changes_between_members_as_percent_of_their_mean_size": 19.2}, "B2GP-PLYP-D3(BJ) against ωB97M-V": {"on_each_member's_sign": {"agree": 4, "disagree": 0}, "on_each_pair's_order": {"agree": 5, "disagree": 0, "too_close_to_tell": 1}, "mean_difference": 0.085, "mean_absolute_difference_as_percent_of_the_mean_size": 1.4, "mean_absolute_difference_in_changes_between_members_as_percent_of_their_mean_size": 7.6}, "CCSD(T) against ωB97M-V": {"on_each_member's_sign": {"agree": 3, "disagree": 0}, "on_each_pair's_order": {"agree": 3, "disagree": 0}, "mean_difference": -0.0467, "mean_absolute_difference_as_percent_of_the_mean_size": 0.9, "mean_absolute_difference_in_changes_between_members_as_percent_of_their_mean_size": 8.4}}}]}